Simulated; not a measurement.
{"material": "amorphous Mg₀.₆Zr₀.₄O₁.₄ on monolayer MoS₂", "family": "amorphous insulators on monolayer channels", "design": {"channel": "MoS2", "host": "Mg", "guest": "Zr", "share": 0.4, "nitrogen": 0}, "what": "one periodic stack of amorphous Mg₀.₆Zr₀.₄O₁.₄ and monolayer MoS₂, with two interfaces", "formula": "Mg31Mo12Zr21H8O77S24", "method": "A stack is periodic, with one perfect trigonal prismatic sheet of 12 formula units between the two faces of a film of the insulator. The film was melted and quenched alone by the learned potential PET-MAD, with every mass set to 25 u, and four hydrogens on each face, which extra anions balance (two H₂O in an oxide). Restraints kept it within 21 Å, the anions apart, and each hydrogen on an anion near its face. That potential, with D3's dispersion, laid the sheet on the film and set the stack's height. Then r²SCAN+rVV10 relaxed its atoms for up to about eight steps at Γ, and r²SCAN at one other k-point lined up the sheet and the film's middle by the potentials at their atoms. The insulator's edges are medians over 6 cells of the glass alone, which PET-MAD quenched and r²SCAN relaxed. They are from PBE0 with 1/ε∞ of exact exchange, in one snapshot of PET-MAD's zero-point and 300 K vibrations. The sheet is cut from the 2H crystal, as r²SCAN+rVV10 relaxes that. Its edges are the free sheet's in HSE06, each moved as spin–orbit coupling moves r²SCAN's. The code is our DFT code, but for the crystal, the spin–orbit shifts and the glass's ε∞, which are VASP's.", "check_against_measurements": {"summary": "This method failed its check, against 20 barriers for holes by photoemission on MoS₂ and WS₂ of one or more layers. A change of insulator was 1.31 eV off (root mean square), where 0.5 was allowed and predicting no change gives 1.28. The values were 1.0 eV off, and the worst, one each of TiO₂ and ZnO, 2.5 eV. Three changes of channel on silica were 0.95 eV off, against 0.57. Six conduction edges by internal photoemission were from 0.4 eV too low to 1.4 eV too high. These figures are from before hydrogen was tethered to the anions in the melt. The channel's gap, which the barrier for electrons subtracts, is unchecked, as are the density, the permittivity and the bonds.", "properties": {}}, "caveats": ["The barriers rest on the dipoles of the film's faces, which the potential and the assumed amount of hydrogen set, and the standard errors leave that out. The potential feels no long-range field, and nothing keeps a film unpolarised. So a stack's barriers are for the film's middle, between faces whose own can differ by 2 eV. An insulator that is grown on a sheet may meet it quite differently, and its screening of the sheet's gap isn't included.", "A stack has a gap if r²SCAN gives it over 0.3 eV at its one k-point. The others are averaged in, and the mean is unsound if they are the majority.", "By our own rule, a cell is partly crystallised if its cations' strongest Bragg peak is over half a perfect crystal's. Glassy ones have 0.15 to 0.4 of it, and some lie between.", "The hybrid's gaps of these glasses can miss those of real films by about 2 eV either way. Silica's is 9.9 eV against a measured 8.9 (Afanas'ev and Stesmans, 2000).", "The quick quench leaves defects in some films, such as molecules of water, or silicon with under four anions."], "this_stack": {"electron_barrier_ev": 2.618, "hole_barrier_ev": 1.311, "r2scan_gap_at_one_k_point_ev": 1.526}, "mean_of_all_stacks": {"electron_barrier_ev": 2.899, "hole_barrier_ev": 1.03, "percent_with_a_gap": 100.0}, "partly_crystallised": false, "strongest_bragg_peak_of_the_cations": 0.185, "closest_pair_across_without_hydrogen": {"atoms": "S–O", "angstrom": 2.83}, "hydrogens_on_no_anion": 0, "quench_ps": 15.0, "structure_from_learned_potential": {"lattice_angstrom": [[11.0, 0.0, 0.0], [-5.5, 9.526, 0.0], [0.0, 0.0, 23.471]], "sites_fractional": [["Mo", 0.1766, 0.6824, 0.0662], ["S", 0.841, 0.3471, 0.9995], ["S", 0.8426, 0.349, 0.1322], ["Mo", 0.3429, 0.0169, 0.068], ["S", 0.0094, 0.6836, 0.0001], ["S", 0.0082, 0.6801, 0.1317], ["Mo", 0.1761, 0.1833, 0.0669], ["S", 0.8405, 0.8491, 0.0029], ["S", 0.8422, 0.8519, 0.1326], ["Mo", 0.3425, 0.5158, 0.0667], ["S", 0.0095, 0.1818, 0.0009], ["S", 0.0096, 0.1845, 0.133], ["Mo", 0.5098, 0.8494, 0.0677], ["S", 0.1766, 0.5161, 0.0001], ["S", 0.1755, 0.5153, 0.1321], ["Mo", 0.5084, 0.3485, 0.0665], ["S", 0.1764, 0.0164, 0.0009], ["S", 0.1758, 0.0177, 0.1337], ["Mo", 0.673, 0.6806, 0.0678], ["S", 0.342, 0.349, 0.0004], ["S", 0.343, 0.3499, 0.1329], ["Mo", 0.842, 0.0186, 0.0672], ["S", 0.5088, 0.6832, 0.0009], ["S", 0.5078, 0.6815, 0.134], ["Mo", 0.6758, 0.1824, 0.0669], ["S", 0.3448, 0.8525, 0.0022], ["S", 0.3419, 0.8481, 0.1335], ["Mo", 0.841, 0.5136, 0.0657], ["S", 0.5084, 0.1815, 0.0008], ["S", 0.5105, 0.1844, 0.1335], ["Mo", 0.0104, 0.8504, 0.0671], ["S", 0.6745, 0.5156, 1.0], ["S", 0.675, 0.5138, 0.1326], ["Mo", 0.0086, 0.3489, 0.0661], ["S", 0.6753, 0.016, 0.001], ["S", 0.6757, 0.0172, 0.1338], ["O", 0.4198, 0.5113, 0.7312], ["Mg", 0.994, 0.4828, 0.3081], ["Mg", 0.5787, 0.7246, 0.6737], ["Zr", 0.5971, 0.9815, 0.4533], ["O", 0.05, 0.1008, 0.4188], ["Mg", 0.2548, 0.1556, 0.4037], ["O", 0.5415, 0.5704, 0.6227], ["O", 0.9688, 0.0264, 0.6538], ["Zr", 0.4146, 0.0975, 0.5326], ["O", 0.149, 0.7106, 0.584], ["Zr", 0.6157, 0.7674, 0.3651], ["O", 0.9098, 0.8665, 0.8737], ["O", 0.4638, 0.6119, 0.3068], ["Zr", 0.2801, 0.3057, 0.7654], ["O", 0.5083, 0.5563, 0.4081], ["Zr", 0.6226, 0.4598, 0.5933], ["O", 0.1835, 0.0046, 0.58], ["O", 0.8564, 0.1944, 0.6566], ["Zr", 0.1963, 0.9609, 0.7637], ["O", 0.3071, 0.8131, 0.3412], ["O", 0.6206, 0.9346, 0.8639], ["O", 0.6318, 0.5219, 0.5137], ["Zr", 0.9522, 0.9052, 0.3805], ["O", 0.1613, 0.706, 0.4527], ["Mg", 0.8592, 0.8802, 0.2474], ["O", 0.2094, 0.3505, 0.6098], ["Mg", 0.0559, 0.3613, 0.6509], ["O", 0.7759, 0.7174, 0.3584], ["O", 0.8453, 0.4531, 0.254], ["Mg", 0.3096, 0.6485, 0.3154], ["O", 0.4738, 0.3329, 0.7863], ["Mg", 0.3371, 0.6393, 0.7363], ["Mg", 0.755, 0.1148, 0.8323], ["O", 0.6198, 0.3851, 0.6837], ["O", 0.267, 0.0506, 0.4716], ["Zr", 0.6134, 0.5191, 0.7428], ["Mg", 0.8785, 0.8077, 0.6493], ["O", 0.9984, 0.3849, 0.5641], ["O", 0.0561, 0.776, 0.8009], ["O", 0.2314, 0.3908, 0.8278], ["O", 0.2521, 0.2782, 0.3379], ["Zr", 0.1019, 0.3071, 0.3778], ["O", 0.7268, 0.6843, 0.2414], ["O", 0.8529, 0.2981, 0.7684], ["O", 0.3781, 0.7018, 0.6541], ["O", 0.7344, 0.7183, 0.7121], ["Mg", 0.8589, 0.7199, 0.8175], ["O", 0.9529, 0.8081, 0.4604], ["O", 0.0266, 0.1286, 0.5368], ["Mg", 0.2664, 0.7208, 0.5205], ["O", 0.6489, 0.6557, 0.8216], ["O", 0.8068, 0.4126, 0.4114], ["Mg", 0.3514, 0.5752, 0.4415], ["O", 0.0024, 0.8174, 0.2523], ["Mg", 0.9761, 0.0493, 0.8408], ["O", 0.9634, 0.2937, 0.3237], ["O", 0.9871, 0.487, 0.8605], ["Mg", 0.786, 0.1046, 0.3261], ["O", 0.1568, 0.9493, 0.3666], ["O", 0.97, 0.488, 0.6742], ["O", 0.3111, 0.7739, 0.8814], ["O", 0.7515, 0.1567, 0.4125], ["O", 0.4852, 0.0389, 0.3963], ["Zr", 0.8303, 0.0279, 0.5915], ["O", 0.1419, 0.0998, 0.7956], ["Mg", 0.0039, 0.632, 0.7357], ["O", 0.7551, 0.0868, 0.5197], ["O", 0.3328, 0.9717, 0.257], ["Zr", 0.4523, 0.4354, 0.3377], ["Mg", 0.4837, 0.4125, 0.4632], ["Zr", 0.2765, 0.8852, 0.4141], ["O", 0.8341, 0.635, 0.6003], ["Zr", 0.6283, 0.2577, 0.3754], ["O", 0.4105, 0.9162, 0.5021], ["Mg", 0.96, 0.6212, 0.4278], ["Mg", 0.7942, 0.3919, 0.8329], ["Mg", 0.8967, 0.0928, 0.4636], ["O", 0.6428, 0.2047, 0.8495], ["O", 0.422, 0.011, 0.614], ["O", 0.1602, 0.6175, 0.2623], ["Mg", 0.9261, 0.1121, 0.7176], ["O", 0.6517, 0.1781, 0.3046], ["Mg", 0.5156, 0.1826, 0.7908], ["Mg", 0.6571, 0.8418, 0.8039], ["O", 0.4435, 0.2634, 0.5837], ["Zr", 0.7718, 0.3064, 0.6876], ["O", 0.4773, 0.7792, 0.425], ["O", 0.2736, 0.131, 0.696], ["Mg", 0.1586, 0.8151, 0.294], ["O", 0.897, 0.525, 0.5051], ["O", 0.5994, 0.2073, 0.4908], ["O", 0.6116, 0.912, 0.3175], ["O", 0.3025, 0.5663, 0.5251], ["O", 0.6515, 0.9152, 0.6374], ["O", 0.8945, 0.9908, 0.3154], ["Zr", 0.0577, 0.3945, 0.8047], ["Zr", 0.8198, 0.3164, 0.4863], ["Mg", 0.4677, 0.9661, 0.8675], ["O", 0.6212, 0.4202, 0.3162], ["O", 0.5221, 0.8144, 0.7445], ["Mg", 0.3639, 0.5531, 0.6035], ["Zr", 0.9484, 0.538, 0.5879], ["Mg", 0.8052, 0.7025, 0.5177], ["O", 0.7489, 0.353, 0.5998], ["O", 0.8009, 0.5349, 0.7785], ["O", 0.2764, 0.3495, 0.4617], ["Mg", 0.074, 0.9812, 0.5094], ["O", 0.9508, 0.2085, 0.8669], ["Zr", 0.1463, 0.3448, 0.5245], ["Mg", 0.1344, 0.6796, 0.8451], ["Mg", 0.4567, 0.1884, 0.6618], ["O", 0.5751, 0.1325, 0.7131], ["Mg", 0.1675, 0.1501, 0.6272], ["O", 0.8323, 0.014, 0.7839], ["O", 0.1007, 0.3045, 0.7269], ["O", 0.8303, 0.8598, 0.5651], ["O", 0.3535, 0.0106, 0.8143], ["O", 0.2999, 0.8817, 0.7097], ["O", 0.0406, 0.8055, 0.6875], ["Zr", 0.8009, 0.601, 0.2916], ["O", 0.7551, 0.9153, 0.4264], ["O", 0.4613, 0.2861, 0.4004], ["Zr", 0.2035, 0.8744, 0.6332], ["Mg", 0.4809, 0.9831, 0.3068], ["O", 0.1568, 0.5924, 0.7702], ["O", 0.216, 0.5117, 0.3767], ["Zr", 0.497, 0.924, 0.682], ["O", 0.0012, 0.3093, 0.4581], ["O", 0.9844, 0.6486, 0.3418], ["H", 0.7677, 0.3569, 0.2551], ["H", 0.1594, 0.592, 0.2231], ["H", 0.34, 0.0421, 0.2311], ["H", 0.0101, 0.796, 0.213], ["H", 0.3457, 0.7203, 0.9006], ["H", 0.5941, 0.6099, 0.8549], ["H", 0.8561, 0.8478, 0.9082], ["H", 0.9724, 0.2461, 0.9049]]}, "structure_after_r2scan": {"lattice_angstrom": [[11.0, 0.0, 0.0], [-5.5, 9.526, 0.0], [0.0, 0.0, 23.471]], "sites_fractional": [["Mo", 0.2688, 0.7542, 0.0665], ["S", 0.934, 0.4184, 0.0002], ["S", 0.9354, 0.4206, 0.1333], ["Mo", 0.435, 0.0869, 0.0674], ["S", 0.1011, 0.7546, 0.0005], ["S", 0.1016, 0.7518, 0.133], ["Mo", 0.2679, 0.2535, 0.067], ["S", 0.9349, 0.921, 0.0013], ["S", 0.9312, 0.9198, 0.134], ["Mo", 0.4354, 0.5868, 0.0668], ["S", 0.101, 0.2532, 0.0004], ["S", 0.1016, 0.2545, 0.1338], ["Mo", 0.6017, 0.9197, 0.0663], ["S", 0.2684, 0.5867, 0.0005], ["S", 0.2688, 0.5874, 0.1332], ["Mo", 0.6014, 0.4195, 0.0669], ["S", 0.2674, 0.086, 0.0008], ["S", 0.2683, 0.0875, 0.1338], ["Mo", 0.7667, 0.7519, 0.0668], ["S", 0.4347, 0.4196, 0.0003], ["S", 0.4352, 0.4204, 0.1337], ["Mo", 0.9341, 0.0878, 0.0674], ["S", 0.6015, 0.7529, 0.9996], ["S", 0.6012, 0.7532, 0.1333], ["Mo", 0.7677, 0.2533, 0.0674], ["S", 0.4358, 0.9218, 0.0002], ["S", 0.436, 0.9195, 0.1332], ["Mo", 0.9346, 0.586, 0.0661], ["S", 0.6015, 0.2531, 0.0006], ["S", 0.6013, 0.2536, 0.1341], ["Mo", 0.101, 0.92, 0.0678], ["S", 0.7674, 0.5858, 0.9996], ["S", 0.7688, 0.5854, 0.1326], ["Mo", 0.1013, 0.4201, 0.0668], ["S", 0.768, 0.0873, 0.0004], ["S", 0.7668, 0.086, 0.134], ["O", 0.369, 0.484, 0.7302], ["Mg", 0.9632, 0.4579, 0.3305], ["Mg", 0.5675, 0.7292, 0.6712], ["Zr", 0.583, 0.9662, 0.4543], ["O", 0.0388, 0.0642, 0.4226], ["Mg", 0.2495, 0.1271, 0.3997], ["O", 0.5269, 0.5444, 0.6379], ["O", 0.9427, 0.0123, 0.6554], ["Zr", 0.4022, 0.08, 0.5311], ["O", 0.1259, 0.6942, 0.5836], ["Zr", 0.5891, 0.7478, 0.3668], ["O", 0.8504, 0.83, 0.8632], ["O", 0.4426, 0.5909, 0.3068], ["Zr", 0.244, 0.2911, 0.771], ["O", 0.484, 0.5403, 0.4092], ["Zr", 0.6084, 0.443, 0.5928], ["O", 0.1674, 0.9885, 0.5744], ["O", 0.8334, 0.186, 0.6583], ["Zr", 0.1645, 0.9424, 0.7596], ["O", 0.2939, 0.785, 0.3382], ["O", 0.5832, 0.9184, 0.8653], ["O", 0.5989, 0.5185, 0.5175], ["Zr", 0.9473, 0.8709, 0.378], ["O", 0.1478, 0.6808, 0.4563], ["Mg", 0.8411, 0.8688, 0.2533], ["O", 0.1839, 0.3276, 0.6115], ["Mg", 0.0334, 0.3449, 0.6533], ["O", 0.7495, 0.7052, 0.3547], ["O", 0.8409, 0.4413, 0.2622], ["Mg", 0.2766, 0.6105, 0.3116], ["O", 0.4407, 0.3168, 0.7808], ["Mg", 0.3055, 0.627, 0.7315], ["Mg", 0.7214, 0.1001, 0.8339], ["O", 0.5863, 0.3584, 0.6803], ["O", 0.2613, 0.0257, 0.4681], ["Zr", 0.5659, 0.4985, 0.731], ["Mg", 0.8533, 0.7924, 0.6488], ["O", 0.9749, 0.3648, 0.5599], ["O", 0.0187, 0.7584, 0.796], ["O", 0.1986, 0.3725, 0.8344], ["O", 0.2405, 0.2535, 0.3373], ["Zr", 0.0843, 0.2713, 0.3776], ["O", 0.7151, 0.6731, 0.2384], ["O", 0.8271, 0.2844, 0.7704], ["O", 0.3641, 0.6873, 0.6493], ["O", 0.7161, 0.7116, 0.7156], ["Mg", 0.8138, 0.7031, 0.7962], ["O", 0.9295, 0.7897, 0.4624], ["O", 0.0076, 0.1047, 0.5391], ["Mg", 0.2578, 0.7035, 0.5269], ["O", 0.6008, 0.6219, 0.8134], ["O", 0.8158, 0.3982, 0.4027], ["Mg", 0.3218, 0.557, 0.4408], ["O", 0.9871, 0.8037, 0.2559], ["Mg", 0.938, 0.0244, 0.8391], ["O", 0.9494, 0.2695, 0.325], ["O", 0.9521, 0.4747, 0.8606], ["Mg", 0.773, 0.0876, 0.3275], ["O", 0.1566, 0.9281, 0.3659], ["O", 0.9524, 0.4748, 0.6719], ["O", 0.2651, 0.7697, 0.8884], ["O", 0.7359, 0.1379, 0.411], ["O", 0.4718, 0.0209, 0.3942], ["Zr", 0.807, 0.02, 0.5945], ["O", 0.1048, 0.0775, 0.7924], ["Mg", 0.982, 0.6173, 0.7319], ["O", 0.7436, 0.0756, 0.5193], ["O", 0.3187, 0.9464, 0.254], ["Zr", 0.4371, 0.4179, 0.3389], ["Mg", 0.4594, 0.3976, 0.4652], ["Zr", 0.272, 0.8543, 0.4137], ["O", 0.8158, 0.6213, 0.5977], ["Zr", 0.617, 0.2417, 0.3758], ["O", 0.4009, 0.898, 0.5052], ["Mg", 0.9432, 0.6092, 0.435], ["Mg", 0.7618, 0.3825, 0.829], ["Mg", 0.881, 0.0605, 0.4656], ["O", 0.6112, 0.1942, 0.8492], ["O", 0.4011, 0.9963, 0.6145], ["O", 0.1144, 0.5891, 0.2702], ["Mg", 0.8959, 0.097, 0.7194], ["O", 0.635, 0.1617, 0.3045], ["Mg", 0.4843, 0.1691, 0.7897], ["Mg", 0.6215, 0.8214, 0.8065], ["O", 0.4291, 0.2495, 0.5784], ["Zr", 0.7487, 0.3002, 0.6906], ["O", 0.4437, 0.7637, 0.4235], ["O", 0.2396, 0.0891, 0.6888], ["Mg", 0.1455, 0.7962, 0.2945], ["O", 0.8602, 0.4944, 0.5039], ["O", 0.5888, 0.19, 0.4869], ["O", 0.6064, 0.896, 0.3143], ["O", 0.2851, 0.5417, 0.5272], ["O", 0.6307, 0.918, 0.6414], ["O", 0.8976, 0.9834, 0.3214], ["Zr", 0.0272, 0.3813, 0.808], ["Zr", 0.8108, 0.2936, 0.4836], ["Mg", 0.4306, 0.9508, 0.8675], ["O", 0.6079, 0.4084, 0.3166], ["O", 0.4928, 0.7957, 0.7445], ["Mg", 0.348, 0.5261, 0.608], ["Zr", 0.9284, 0.5211, 0.5854], ["Mg", 0.7733, 0.6997, 0.5192], ["O", 0.7288, 0.3409, 0.6016], ["O", 0.766, 0.5077, 0.7658], ["O", 0.2523, 0.3253, 0.4613], ["Mg", 0.0736, 0.9763, 0.501], ["O", 0.9192, 0.1872, 0.8681], ["Zr", 0.127, 0.3239, 0.5252], ["Mg", 0.097, 0.6689, 0.8444], ["Mg", 0.4294, 0.1701, 0.6588], ["O", 0.5509, 0.1198, 0.7149], ["Mg", 0.1345, 0.1222, 0.6231], ["O", 0.7941, 0.9978, 0.7842], ["O", 0.0694, 0.2891, 0.7314], ["O", 0.7772, 0.835, 0.573], ["O", 0.3223, 0.9945, 0.8112], ["O", 0.2675, 0.8488, 0.7089], ["O", 0.0157, 0.7918, 0.6844], ["Zr", 0.7856, 0.5887, 0.2912], ["O", 0.7202, 0.889, 0.4317], ["O", 0.4528, 0.275, 0.4024], ["Zr", 0.1811, 0.8615, 0.6318], ["Mg", 0.468, 0.9618, 0.3055], ["O", 0.1297, 0.5768, 0.7722], ["O", 0.1863, 0.48, 0.376], ["Zr", 0.4721, 0.9156, 0.6854], ["O", 0.9841, 0.2757, 0.4567], ["O", 0.9601, 0.6598, 0.3504], ["H", 0.7611, 0.3456, 0.2617], ["H", 0.0586, 0.5363, 0.238], ["H", 0.3252, 0.0229, 0.232], ["H", 0.0032, 0.8015, 0.2155], ["H", 0.2967, 0.7122, 0.9068], ["H", 0.547, 0.5639, 0.8449], ["H", 0.7851, 0.7987, 0.8944], ["H", 0.9444, 0.224, 0.9062]]}, "definitions": "The barrier for holes is the channel's valence edge less the insulator's, and that for electrons is the insulator's conduction edge less the channel's. By our own rule, the glass's valence edge passes over one filled level for every 20 anions, which in oxides usually puts it 0.2 to 0.7 eV under the highest, and with nitrogen can put it further. Its conduction edge passes over up to as many empty levels that are spread over fewer than ten atoms.", "run_times": ["r²SCAN and HSE06 on the channel in our DFT code, 2 runs (3 to 12 atoms): 8 to 30 s each on 16 vCPUs (AMD EPYC, Intel Xeon).", "melt, quench and vibrations of the glass with PET-MAD, 6 runs (113 atoms): 1,947 to 2,046 s each on 4 vCPUs (AMD EPYC).", "r²SCAN relaxation of the glass in our DFT code, 6 runs (113 atoms): 136 to 338 s each on 16 vCPUs (AMD EPYC, Intel Xeon).", "levels of the glass in our DFT code, once with HSE06 and twice with dielectric-dependent PBE0, 6 runs (113 atoms): 216 to 600 s each on 16 vCPUs (AMD EPYC, Intel Xeon).", "melt and quench of the film with PET-MAD, 16 runs (137 atoms): 1,889 to 3,010 s each on 4 vCPUs (AMD EPYC).", "relaxation of the sheet on the film with PET-MAD and D3, 16 runs (173 atoms): 485 to 681 s each on 4 vCPUs (AMD EPYC).", "r²SCAN+rVV10 relaxation of the stack in our DFT code, 16 runs (173 atoms): 61 to 144 s each on 16 vCPUs (AMD EPYC, Intel Xeon)."]}